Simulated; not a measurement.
{"formula": "SrLa4N5", "space_group": "Immm", "property": "relaxed structure and formation energy", "method": {"name": "r²SCAN", "program": "dft", "known_error": "On compounds other than oxides and halides in our tests, it missed measured formation enthalpies by 0.06 eV per atom and volumes by 1.6% on average. Its competing phases and elements may have used any of our builds. Put on one zero, their energies agreed within 0.13 meV per atom in nine of ten, but about one magnetic run in fifty ended in another state."}, "notes": ["A learned potential took the relaxation's first steps, and DFT finished it. No distortion of lower symmetry was looked for, except any that an order of spins or orbitals brings, so the crystal may be unstable against one.", "The hull is built from a list of measured and predicted phases of these elements, in the same method. Most of those were relaxed by a learned potential and then loosely by DFT, which in a few left the potential's cell as it was.", "The states at the Fermi level are averaged over about 0.1 eV.", "A label such as La1 counts that element's sites, in the structure's order.", "The formation energy is relative to fcc Sr (ferromagnetic in r²SCAN, unlike the real metal; the moments lower that metal by about 8 meV per Sr atom), double hcp La and N₂ molecules.", "Our list of phases has no other structure of this formula, so none was compared."], "caution": "Some of these results are doubtful; see the notes after them.", "values": {"formation_energy_eV_per_atom": -1.3, "energy_above_hull_meV_per_atom": 61, "cohesive_energy_eV_per_atom": 5.45, "band_gap_eV": 0.0, "states_at_fermi_level_per_eV_per_atom": 0.61, "unenhanced_sommerfeld_coefficient_mJ_per_K2_per_mol_of_atoms": 1.45, "density_g_per_cm3": 6.38, "volume_Å3_per_atom": 18.57, "magnetic_order": "ferromagnetic", "kind_of_order_is_decided_in_this_method": false, "net_moment_μB_per_formula_unit": 0.97, "dimensions_of_bonding": 3, "is_polar": false, "nearest_neighbours_Å": {"La–N": 2.46, "Sr–N": 2.67}, "neighbours": {"Sr": "6 N (2 at 2.67 and 4 at 2.79 Å) [SrN₆ octahedron, angles 84 to 96°]", "La1": "6 N (2 at 2.46, 2 at 2.67 and 2 at 2.76 Å), 1 Sr at 3.69 Å and 11 La at 3.73 to 3.79 Å [LaN₆ octahedron, uneven bonds, angles 85 to 98°]", "La2": "6 N (2 at 2.56, 2 at 2.63 and 2 at 2.68 Å), 8 La at 3.70 to 3.78 Å and 4 Sr at 3.75 Å [LaN₆ octahedron, angles 87 to 94°]", "N1": "4 La at 2.63 Å and 2 Sr at 2.67 Å", "N2": "4 La (2 at 2.46 and 2 at 2.68 Å) and 2 Sr at 2.79 Å", "N3": "6 La (2 at 2.56, 2 at 2.67 and 2 at 2.76 Å)"}, "shortest_distances_of_other_pairs_Å": {"Sr–Sr": 3.73}, "lowest_mixture_of_other_formulas": [{"formula": "LaN", "space_group": "I4mm", "share_of_atoms": 0.8, "formation_energy_eV_per_atom": -1.531, "structure_is_from": "our own calculations"}, {"formula": "SrN", "space_group": "C2/m", "share_of_atoms": 0.2, "formation_energy_eV_per_atom": -0.679, "structure_is_from": "the Materials Project"}], "energy_above_that_mixture_meV_per_atom": 61}, "structure": {"cell": {"a": 3.728, "b": 5.343, "c": 18.648}, "sites": [["Sr", "2a", 0, 0, 0], ["La", "4i", 0, 0, 0.1979], ["La", "4i", 0, 0, 0.4007], ["N", "2d", 0.5, 0, 0.5], ["N", "4j", 0.5, 0, 0.1115], ["N", "4j", 0.5, 0, 0.3068]], "relaxed_in": "r²SCAN", "before_relaxation": {"source": "a calculated one from the Alexandria database", "space_group": "Immm", "cell": {"a": 3.788, "b": 5.187, "c": 18.948}, "sites": [["Sr", "2a", 0, 0, 0], ["La", "4i", 0, 0, 0.1989], ["La", "4i", 0, 0, 0.4018], ["N", "2d", 0.5, 0, 0.5], ["N", "4j", 0.5, 0, 0.1129], ["N", "4j", 0.5, 0, 0.3071]]}}, "notes_on_the_results": {"notes": ["Another state ties with parallel spins, which are shown by convention.", "Through its 6 N, Sr shares edges with 2 Sr and 10 La, and corners with 2 Sr (Sr–N–Sr 180°) and 4 La. Through its 6 N, La1 shares edges with 1 Sr and 11 La, and corners with 2 Sr and 4 La (La–N–La 176°). Through its 6 N, La2 shares edges with 4 Sr and 8 La, and corners with 6 La (La–N–La 170 to 180°).", "The LaN in the mixture lies 12 meV per atom below a measured form, which is in space group Fm-3m (COD 1537959).", "The magnetic order is undecided, since the lowest states are too close to rank with confidence. DFT often gives a metal weak moments that the real one lacks, so this one's may not be real."]}, "run_times": {"relaxation_and_ground_state": ["The learned potential PET-MAD, first guess at the structure, which DFT may not use (10 atoms): 14 s on 4 vCPUs (AMD EPYC).", "r²SCAN single point, 8 runs (10 atoms): from 11 s (240 k-points, light settings) to 31 s (240 k-points, spin-polarised, light settings) on 4 vCPUs (AMD EPYC), summing to 2.6 min.", "r²SCAN single point, 9 runs (spin-polarised): from 14 s (20 atoms, 120 k-points, light settings) to 38 s (20 atoms, 240 k-points) on 16 vCPUs (AMD EPYC), summing to 2.7 min.", "r²SCAN relaxation (10 atoms, 240 k-points, spin-polarised, 7 steps): 19 s on 16 vCPUs (AMD EPYC).", "r²SCAN single point with band energies, 3 runs (10 atoms, 480 k-points, spin-polarised): from 17 s (bands at 13 k-points) to 26 s (bands at 46 k-points) on 16 vCPUs (AMD EPYC), summing to 67 s.", "Together these used 78 vCPU-minutes."]}}